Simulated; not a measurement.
{"subject": "4H-SiC with Be on 6.25% of the C sites (3.0×10²¹ cm⁻³)", "series": ["Dopants on 6.25% of the C sites of 4H-SiC (3.0×10²¹ cm⁻³)", "Be on C in 4H-SiC"], "host": {"name": "4H-SiC", "space_group": "P6_3mc", "conventional_vectors_ang": {"a": [1.539, -2.665, 0.0], "b": [-3.078, 0.0, 0.0], "c": [0.0, 0.0, -10.077]}, "about": "Its lattice was relaxed beforehand in our DFT code, with r²SCAN.", "conduction_edge_at": "M", "valence_edge_at": "Γ"}, "cell": {"about": "One neutral dopant in a periodic cell with the undoped lattice, so the dopants form an ordered array, all of them substitutional, with no pairs, clusters or compensating defects. It doesn't show whether so much can be dissolved, or how much of it would be active in a real sample. In particular, one neutral dopant can't form a negative DX centre by taking another's electron.", "formula": "Si16C15Be", "nearest_dopants_apart_ang": 6.2, "vectors_ang": [[6.156, 0.0, 0.0], [-3.078, 5.331, 0.0], [0.0, 0.0, 10.077]]}, "structure": {"method": "r²SCAN in VASP 6.6.1 (our patched build), on a k-mesh of 4×4×4, shifted off Γ, with our own optimiser. PBEsol first relaxed 12 starts with no symmetry in a cell of 72 atoms: the dopant on each of the 2 distinct sites, and on the best one or two, with its neighbours moved out or in, with a bond broken in either of two ways, and shaken. r²SCAN then relaxed the lowest few there, each with the symmetry that it nearly had, and the best once more with no symmetry and a bond stretched. The lowest, and up to three others that might be lower at this concentration, were then relaxed in this cell. A form with less symmetry is taken only if it's lower by about 0.03 eV. In r²SCAN, a dopant whose valence differs from the replaced atom's began with a moment, and unless one is given lost it, or was lower without it. A hybrid's own relaxation, which wasn't run, might trap a carrier that this leaves free.", "site": "C 2a, beside 4 Si (quasi-cubic)", "point_group": "3m", "keeps_the_site's_symmetry": true, "dopant's_move_ang": 0.08, "bonds_ang": ["Si 1.964", "Si 2.044", "Si 2.044", "Si 2.044"], "the_replaced_atom's_bonds_ang": ["Si 1.886", "Si 1.886", "Si 1.886", "Si 1.889"], "atoms_near_the_dopant_ang": ["Be 0.000 0.000 0.000", "Si 0.000 0.000 -1.964", "Si -1.627 -0.939 0.807", "Si 1.627 -0.939 0.807", "Si 0.000 1.878 0.807", "C 0.000 -1.809 -2.489", "C -1.566 0.904 -2.489", "C 1.566 0.904 -2.489"], "other_forms": [{"energy_over_it_eV": 0.02, "site": "C 2b, beside 4 Si (hexagonal)", "point_group": "3m", "keeps_the_site's_symmetry": true, "dopant's_move_ang": 0.09, "bonds_ang": ["Si 1.976", "Si 2.048", "Si 2.048", "Si 2.048"]}], "notes": ["Another site or form lies close, and the other methods might prefer it."]}, "lattice_strain": {"method": "r²SCAN in VASP 6.6.1 (our patched build): the doped cell's stress, less the undoped cell's and corrected for the plane waves' cutoff and the forces left on its atoms, over the host's stiffness. This is the strain that would free the cell, to first order, averaged over the dopant's orientations. It includes the free carriers' own effect. The bands below are at the undoped lattice, and the gap's further change is the undoped host's under this strain, in r²SCAN.", "known_error": "Against measured lattices, for 17 dopants in Si, Ge, diamond, GaAs, GaSb and two oxides, the median error in the strain over the dopants' density was 0.25 Å³, or 9%, with every sign right, which passed our check. In those oxides, Nb's in SrTiO₃ was 1% too large, and Sn's in In₂O₃ 37% too small. It has no layered host.", "mean_linear_strain_percent": 0.92, "by_axis_percent": {"across c": 0.474, "along c": 1.813}, "linear_strain_over_the_dopants'_density_ang3": 3.04, "gap's_further_change_eV": -0.096}, "bands": {"method": "Each method is a self-consistent run in VASP 6.6.1 (our patched build) on the structure above, with a Gaussian smearing of 0.08 eV and no spin–orbit coupling. Our own script unfolds its orbitals by projecting them on the host's Bloch states. A doped cell's band edge is where most of the weight of the host's edge state has gone, so the dopant's own states may lie in the gap beyond it. Where the dopant splits degenerate states, an edge or valley is the mean of those that fold onto one k-point of the cell. Changes are from the same cell with no dopant, and an edge's own shift is against the mean potential at the cores of the host's atoms beyond the dopant's neighbours. A share on an atom is that of the weight within all the atoms' spheres. Carriers count as free where over half of their orbital (or 35%, if that gives a whole number of them) lies on the host's few states nearest the edge, or nearly all on its nearest dozen, and the edge itself holds some. Two filled orbitals that share one such state evenly count as one. The plane waves reach 430 eV, with the PAW files Be_GW, C_GW and Si_GW. Levels are from the doped cell's valence edge, and their ranges are over the k-points that were run. The dopant's own are the states with over a quarter of their weight on it, within the energies that were looked at. For these levels, an edge that isn't well defined is taken as the undoped cell's, aligned by the potential at the cores, or, in a cell with no free carriers or partly filled band, as its lowest empty level, if that is higher.", "known_error": "Which of a dopant's carriers are bound, and its own levels, weren't checked against measurements, and one dopant in a cell can't be a mixture of charge states. Mo on 6.25% of In₂O₃'s In sites has no free electrons here in HSE06, though measured Mo-doped films have 2 to 5×10²⁰ cm⁻³. In our tests on F in ZnO and Al in Si, a cutoff of 620 eV with finer grids moved the meta-GGAs' change of gap, Fermi level and mass by at most 1%. For Al in 54 atoms of Si, a finer k-mesh moved HSE06's by 3%, 1% and under 1%. The array's shape matters. For 147 dopants in two shapes of cell, scaled to one concentration, r²SCAN's change of gap differed by a median of 0.012 eV (28% of it), and for one in ten by over 0.04 eV, or more than its own size.", "HSE06, a screened hybrid": {"k_mesh": "3×3×3, through Γ", "spin": "It was started with a moment, and the array's moments are all parallel. An edge's level is the two spins' mean.", "outcome": "It gives no free carriers to the host's bands. The Fermi level lies in a partly filled band of the dopant's own making.", "moment_bohr_magnetons": {"in_the_dopant's_sphere": 0.05, "in_its_neighbours'": 0.04}, "undoped_gap_eV": 3.137, "conduction_edge": {"note": "It isn't well defined, since the dopant spreads its weight over levels that lie well apart.", "split_in_the_minority_spin_between": [{"shift_eV": -0.033, "weight_percent": 46}, {"shift_eV": 0.434, "weight_percent": 27}, {"shift_eV": 0.522, "weight_percent": 20}]}, "valence_edge": {"note": "It isn't well defined, since the dopant spreads its weight over levels that lie well apart.", "split_in_the_majority_spin_between": [{"shift_eV": -0.175, "weight_percent": 68}, {"shift_eV": 2.64, "weight_percent": 21}]}, "impurity_bands_in_the_gap": [{"spin": "majority", "range_at_its_few_k_points_eV": [-0.61, 0.82], "on_the_dopant_percent": 26, "on_its_neighbours_percent": 36, "can_hold_electrons": 1}, {"spin": "minority", "range_at_its_few_k_points_eV": [-0.53, 1.03], "on_the_dopant_percent": 26, "on_its_neighbours_percent": 37, "can_hold_electrons": 1}, {"spin": "majority", "range_at_its_few_k_points_eV": [0.63, 2.64], "on_the_dopant_percent": 29, "on_its_neighbours_percent": 31, "can_hold_electrons": 1}, {"spin": "minority", "range_at_its_few_k_points_eV": [0.81, 2.72], "on_the_dopant_percent": 30, "on_its_neighbours_percent": 33, "can_hold_electrons": 1}, {"spin": "majority", "range_at_its_few_k_points_eV": [0.78, 2.64], "on_the_dopant_percent": 31, "on_its_neighbours_percent": 36, "can_hold_electrons": 1}, {"spin": "minority", "range_at_its_few_k_points_eV": [0.94, 2.72], "on_the_dopant_percent": 30, "on_its_neighbours_percent": 35, "can_hold_electrons": 1}], "dopant's_own_levels": [{"shell": "p", "spin": "majority", "range_at_its_few_k_points_eV": [0.2, 0.83], "on_the_dopant_percent": 29}, {"shell": "p", "spin": "minority", "range_at_its_few_k_points_eV": [0.41, 0.95], "on_the_dopant_percent": 29}], "energies_looked_at_eV": [-1.3, 6.6], "notes": ["Its k-mesh is too coarse to give a wide band's mean level or filling, and may part one such band into several entries."]}, "r²SCAN, a meta-GGA": {"k_mesh": "6×6×6, shifted off Γ", "spin": "It was started with a moment, and the array's moments are all parallel. An edge's level is the two spins' mean.", "outcome": "It gives no free carriers to the host's bands. The Fermi level lies in a partly filled band of the dopant's own making.", "moment_bohr_magnetons": {"in_the_dopant's_sphere": 0.06, "in_its_neighbours'": 0.06}, "undoped_gap_eV": 2.605, "conduction_edge": {"shift_eV": 0.21, "weight_kept_percent": 93, "on_the_dopant_percent": 2.3, "split_in_the_minority_spin_between": [{"shift_eV": -0.026, "weight_percent": 46}, {"shift_eV": 0.422, "weight_percent": 27}, {"shift_eV": 0.523, "weight_percent": 20}], "minority_spin_over_majority_eV": 0.016}, "valence_edge": {"note": "It isn't well defined, since the dopant spreads its weight over levels that lie well apart.", "split_in_the_majority_spin_between": [{"shift_eV": -0.155, "weight_percent": 66}, {"shift_eV": 2.051, "weight_percent": 22}]}, "valence_band_at_the_level_that_one_hole_for_each_dopant_would_reach": {"slope_over_the_undoped_band's": 0.79, "at_each_pair_of_k_points": [0.96, 0.63, 0.9, 0.73], "with_only_the_seven_nearest_put_down_to_the_array": 0.77, "with_the_array's_own_slowing": 0.6, "weight_kept_percent": 61, "on_the_dopant_percent": 0.5, "on_the_replaced_atom_when_undoped_percent": 4.4}, "impurity_bands_in_the_gap": [{"spin": "majority", "mean_eV": 0.07, "range_eV": [-0.66, 0.88], "filled_percent": 100, "on_the_dopant_percent": 24, "on_its_neighbours_percent": 32, "can_hold_electrons": 1}, {"spin": "minority", "mean_eV": 0.18, "range_eV": [-0.65, 0.9], "filled_percent": 100, "on_the_dopant_percent": 25, "on_its_neighbours_percent": 34, "can_hold_electrons": 1}, {"spin": "majority", "mean_eV": 0.86, "range_eV": [0.41, 2.05], "filled_percent": 81, "on_the_dopant_percent": 29, "on_its_neighbours_percent": 31, "can_hold_electrons": 1}, {"spin": "minority", "mean_eV": 0.95, "range_eV": [0.59, 2.25], "filled_percent": 81, "on_the_dopant_percent": 29, "on_its_neighbours_percent": 32, "can_hold_electrons": 1}, {"spin": "majority", "mean_eV": 1.35, "range_eV": [0.77, 2.05], "filled_percent": 33, "on_the_dopant_percent": 30, "on_its_neighbours_percent": 36, "can_hold_electrons": 1}, {"spin": "minority", "mean_eV": 1.53, "range_eV": [0.8, 2.25], "filled_percent": 6, "on_the_dopant_percent": 30, "on_its_neighbours_percent": 36, "can_hold_electrons": 1}], "dopant's_own_levels": [{"shell": "p", "lies": "in the gap", "spin": "minority", "mean_eV": 0.61, "range_eV": [-0.12, 0.91], "filled_percent": 100, "on_the_dopant_percent": 28}, {"shell": "p", "lies": "in the gap", "spin": "majority", "mean_eV": 0.68, "range_eV": [0.1, 1.01], "filled_percent": 96, "on_the_dopant_percent": 29}], "energies_looked_at_eV": [-1.3, 6.3]}, "TASK, a meta-GGA made for band gaps": {"k_mesh": "6×6×6, shifted off Γ", "spin": "It was started with a moment, and the array's moments are all parallel. An edge's level is the two spins' mean.", "outcome": "It gives no free carriers to the host's bands. The Fermi level lies in a partly filled band of the dopant's own making.", "moment_bohr_magnetons": {"in_the_dopant's_sphere": 0.07, "in_its_neighbours'": 0.06}, "undoped_gap_eV": 2.955, "conduction_edge": {"note": "It isn't well defined, since the dopant spreads its weight over levels that lie well apart.", "split_in_the_minority_spin_between": [{"shift_eV": -0.012, "weight_percent": 49}, {"shift_eV": 0.428, "weight_percent": 26}, {"shift_eV": 0.584, "weight_percent": 17}]}, "valence_edge": {"note": "It isn't well defined, since the dopant spreads its weight over levels that lie well apart.", "split_in_the_majority_spin_between": [{"shift_eV": -0.16, "weight_percent": 66}, {"shift_eV": 2.258, "weight_percent": 22}]}, "valence_band_at_the_level_that_one_hole_for_each_dopant_would_reach": {"slope_over_the_undoped_band's": 0.79, "at_each_pair_of_k_points": [0.95, 0.63, 0.9, 0.73], "with_only_the_seven_nearest_put_down_to_the_array": 0.77, "with_the_array's_own_slowing": 0.61, "weight_kept_percent": 61, "on_the_dopant_percent": 0.5, "on_the_replaced_atom_when_undoped_percent": 4.4}, "impurity_bands_in_the_gap": [{"spin": "majority", "mean_eV": 0.11, "range_eV": [-0.69, 0.95], "filled_percent": 100, "on_the_dopant_percent": 24, "on_its_neighbours_percent": 32, "can_hold_electrons": 1}, {"spin": "minority", "mean_eV": 0.24, "range_eV": [-0.63, 1.0], "filled_percent": 100, "on_the_dopant_percent": 25, "on_its_neighbours_percent": 34, "can_hold_electrons": 1}, {"spin": "majority", "mean_eV": 0.94, "range_eV": [0.48, 2.26], "filled_percent": 81, "on_the_dopant_percent": 29, "on_its_neighbours_percent": 31, "can_hold_electrons": 1}, {"spin": "minority", "mean_eV": 1.06, "range_eV": [0.69, 2.49], "filled_percent": 81, "on_the_dopant_percent": 29, "on_its_neighbours_percent": 32, "can_hold_electrons": 1}, {"spin": "majority", "mean_eV": 1.49, "range_eV": [0.83, 2.26], "filled_percent": 33, "on_the_dopant_percent": 29, "on_its_neighbours_percent": 36, "can_hold_electrons": 1}, {"spin": "minority", "mean_eV": 1.7, "range_eV": [0.89, 2.49], "filled_percent": 6, "on_the_dopant_percent": 29, "on_its_neighbours_percent": 37, "can_hold_electrons": 1}], "dopant's_own_levels": [{"shell": "p", "lies": "in the gap", "spin": "minority", "mean_eV": 0.75, "range_eV": [0.18, 1.03], "filled_percent": 100, "on_the_dopant_percent": 28}, {"shell": "p", "lies": "in the gap", "spin": "majority", "mean_eV": 0.75, "range_eV": [0.13, 1.13], "filled_percent": 97, "on_the_dopant_percent": 29}], "energies_looked_at_eV": [-1.3, 6.5]}, "LAK, a meta-GGA made for gaps and bonding": {"k_mesh": "6×6×6, shifted off Γ", "spin": "It was started with a moment, and the array's moments are all parallel. An edge's level is the two spins' mean.", "outcome": "It gives no free carriers to the host's bands. The Fermi level lies in a partly filled band of the dopant's own making.", "moment_bohr_magnetons": {"in_the_dopant's_sphere": 0.07, "in_its_neighbours'": 0.06}, "undoped_gap_eV": 3.008, "conduction_edge": {"shift_eV": 0.184, "weight_kept_percent": 93, "on_the_dopant_percent": 1.9, "split_in_the_minority_spin_between": [{"shift_eV": -0.032, "weight_percent": 48}, {"shift_eV": 0.378, "weight_percent": 26}, {"shift_eV": 0.496, "weight_percent": 19}], "minority_spin_over_majority_eV": 0.016}, "valence_edge": {"note": "It isn't well defined, since the dopant spreads its weight over levels that lie well apart.", "split_in_the_majority_spin_between": [{"shift_eV": -0.152, "weight_percent": 65}, {"shift_eV": 2.122, "weight_percent": 22}]}, "valence_band_at_the_level_that_one_hole_for_each_dopant_would_reach": {"slope_over_the_undoped_band's": 0.79, "at_each_pair_of_k_points": [0.96, 0.63, 0.9, 0.73], "with_only_the_seven_nearest_put_down_to_the_array": 0.77, "with_the_array's_own_slowing": 0.6, "weight_kept_percent": 61, "on_the_dopant_percent": 0.5, "on_the_replaced_atom_when_undoped_percent": 4.3}, "impurity_bands_in_the_gap": [{"spin": "majority", "mean_eV": 0.12, "range_eV": [-0.67, 0.93], "filled_percent": 100, "on_the_dopant_percent": 25, "on_its_neighbours_percent": 33, "can_hold_electrons": 1}, {"spin": "minority", "mean_eV": 0.23, "range_eV": [-0.58, 0.96], "filled_percent": 100, "on_the_dopant_percent": 26, "on_its_neighbours_percent": 35, "can_hold_electrons": 1}, {"spin": "majority", "mean_eV": 0.92, "range_eV": [0.48, 2.12], "filled_percent": 81, "on_the_dopant_percent": 30, "on_its_neighbours_percent": 32, "can_hold_electrons": 1}, {"spin": "minority", "mean_eV": 1.01, "range_eV": [0.68, 2.33], "filled_percent": 81, "on_the_dopant_percent": 30, "on_its_neighbours_percent": 33, "can_hold_electrons": 1}, {"spin": "majority", "mean_eV": 1.42, "range_eV": [0.82, 2.12], "filled_percent": 33, "on_the_dopant_percent": 30, "on_its_neighbours_percent": 36, "can_hold_electrons": 1}, {"spin": "minority", "mean_eV": 1.6, "range_eV": [0.85, 2.33], "filled_percent": 6, "on_the_dopant_percent": 30, "on_its_neighbours_percent": 37, "can_hold_electrons": 1}], "dopant's_own_levels": [{"shell": "p", "lies": "in the gap", "spin": "minority", "mean_eV": 0.73, "range_eV": [0.21, 0.97], "filled_percent": 100, "on_the_dopant_percent": 29}, {"shell": "p", "lies": "in the gap", "spin": "majority", "mean_eV": 0.74, "range_eV": [0.18, 1.08], "filled_percent": 97, "on_the_dopant_percent": 29}], "energies_looked_at_eV": [-1.3, 6.7]}}, "run_times": ["PBEsol relaxation of a doped cell in VASP, 12 runs (72 atoms): 135 to 551 s each on 8 vCPUs (AMD EPYC, Intel Xeon).", "r²SCAN relaxation of a doped cell in VASP, 3 runs (72 atoms): 383 to 2,415 s each on 32 vCPUs (AMD EPYC).", "r²SCAN relaxation of a doped cell in VASP, 2 runs (32 atoms): 488 to 497 s each on 16 vCPUs (AMD EPYC).", "r²SCAN stress of the doped cell in VASP (32 atoms): 608 s on 16 vCPUs (AMD EPYC).", "r²SCAN stress of the undoped cell in VASP (32 atoms): 356 s on 8 vCPUs (AMD EPYC).", "r²SCAN bands of the doped cell in VASP (32 atoms): 554 s on 16 vCPUs (AMD EPYC).", "r²SCAN bands of the undoped cell in VASP (32 atoms): 273 s on 16 vCPUs (AMD EPYC).", "TASK bands of the doped cell in VASP (32 atoms): 484 s on 16 vCPUs (AMD EPYC).", "TASK bands of the undoped cell in VASP (32 atoms): 195 s on 16 vCPUs (AMD EPYC).", "LAK bands of the doped cell in VASP (32 atoms): 510 s on 16 vCPUs (AMD EPYC).", "LAK bands of the undoped cell in VASP (32 atoms): 272 s on 16 vCPUs (AMD EPYC).", "HSE06 bands of the doped cell in VASP (32 atoms): 1,193 s on 32 vCPUs (AMD EPYC).", "HSE06 bands of the undoped cell in VASP (32 atoms): 853 s on 32 vCPUs (AMD EPYC)."]}